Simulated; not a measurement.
{"fragment": "H2", "formula": "H2", "covered_by": "dmpd*, 2 in the cell, or 1.3 a nm²", "abbreviations": {"dmpd": "2,4-dimethylpentadienyl, C7H11"}, "face": "Ru(0001)", "about": "Part of a network of reactions for the thermal atomic layer deposition of Ru on itself. The slab was cut from the crystal at rev-vdW-DF2's lattice (a = 2.711, c = 4.276 Å), and is 6.4 Å thick, with its lowest 50% of atoms held. In rev-vdW-DF2's tests of this slab with Cl, CO and an adatom, a finer k-mesh than the energies' moved an energy of adsorption by up to 0.01 eV (0.5%), a wider cell (where the site was the same) by 0.01 eV (0.6%), and more held layers by 0.07 eV (3.3%), where the percentages are of those energies' mean size.", "method": "Plane-wave PAW DFT in our DFT code. rev-vdW-DF2 made the structures and vibrations, from starts that learned potentials proposed, and r²SCAN+rVV10, optB88-vdW and RPBE are single points on those structures. optB88-vdW is close kin to rev-vdW-DF2, so their agreement shows little. RPBE has no dispersion, so it binds large fragments too weakly, to the slab and to each other. A star marks what is adsorbed. Energies are electronic, with no zero-point energy unless they say so. PET-MAD ran with D3 dispersion. The slab is Ru100, with its lowest 50 atoms held, in a cell of 1.59 nm² by 25 Å, with a dipole correction. Its k-mesh is 2×2 shifted for structures and 3×3 shifted for energies, which are extrapolated from a Gaussian smearing of 0.2 eV. Each energy had a search for lower electronic states. rev-vdW-DF2's also tested for a magnet, and the other methods have spin only where it found one. In a bond or a structure the slab's atoms are marked (s) and the layer's (l), and z is from the slab's highest atom under the layer alone. Atoms count as bonded within 1.22 times the sum of their covalent radii plus 0.1 Å, and hollows of different stacking aren't told apart. Wavenumbers are with the slab held still, so by the reduced mass the stretch of a bond to one of its atoms is too low, by up to about half where that atom is much the lighter. The layer is held still too, so the stretch of a heavy atom's bond to one of its light atoms can be several times too low. The layer's copies are spectators, and whatever the equation names is added to them. Every structure has that same count, which stay whole on the slab but are arranged anew, and its energy is taken against the layer alone, as its own search arranged it, which needn't be the lowest way. What is added can squeeze the spectators into the rest of a small cell, which can cost more than on a wide face at this coverage. Only a metal atom that is added, bare or in a complex, may bond to spectators, and not if one of its ligands is their like. Any other bond to one counts as another species, and so as another step. Whether such a layer would form, or last at a process's temperature, isn't tested here.", "the_layer_alone_in_rev-vdW-DF2": {"copies_by_their_bonds": {"C to 1 Ru (×3); C to 3 Ru (×2); H to 1 Ru": 2}}, "known_errors": ["Against 9 binding energies of H, O and small molecules on Ru, Rh and Ir, derived from measurements, the mean absolute error was 0.33 eV (29% of the mean size) in rev-vdW-DF2, 0.49 (43%) in r²SCAN+rVV10, 0.33 (29%) in optB88-vdW and 0.29 (25%) in RPBE. In rev-vdW-DF2, all of them were too strong. RPBE's error is mostly that of NH₃ and two alkanes, which it binds too weakly or not at all. In rev-vdW-DF2, 7 differences between them of over 0.2 eV (0.61 on average) were 25% off, and 100% had the right sign. So rev-vdW-DF2 missed our pass mark (0.2 eV and 25%, with differences under 50% off and 85% right in sign). Trends between faces are barely tested. No measured case had a halogen, a precursor or a large ligand, or was on Mo or a compound.", "That check is of clean faces. Among spectators only two values were checked, water's binding among O on Ru and CO's barrier to burning among O on Rh (with 0.44 of a layer, against the measured 0.5), and the mean absolute error was 0.18 eV (20% of the mean size) in rev-vdW-DF2, 0.33 (37%) in r²SCAN+rVV10, 0.18 (21%) in optB88-vdW and 0.27 (30%) in RPBE. These are too few for a pass.", "A lower arrangement may exist. A fragment that is no step's reactant has seldom had such a start.", "Of 161 random states and tops on covered faces, a search twice as long from another seed found one lower by over 0.1 eV for 29 (18%), by 1.12 eV at most, and only a higher one for 25. It found one for 1 of the 2 that had none.", "In 14 random cases with no spin in the narrower cells, VASP's r²SCAN+rVV10 gave the saddles' heights over their two ends within 0.008 eV of this program's on average (1.0% of their mean size), and 0.04 eV at worst."], "search": "The learned potential PET-MAD relaxed 56 starts, and then 32 changes to the lowest. The starts brought the free molecule down onto the layer or into a hole in it, or took its poses from the clean face, so a lower form may lie behind a barrier. Some were set aside, as it broke up (1 start). Another learned potential relaxed the lowest again. DFT relaxed 5 of the proposed structures.", "reaction": "H2(g) → H2*", "its_energy_eV": {"covered": {"rev-vdW-DF2": -0.54, "r²SCAN+rVV10": -0.68, "optB88-vdW": -0.47, "RPBE": -0.3, "range": "0.38 eV, 76% of their mean size (0.21 eV without RPBE)", "signs": "agree"}, "clean": {"rev-vdW-DF2": -0.52, "r²SCAN+rVV10": -0.69, "optB88-vdW": -0.44, "RPBE": -0.28}}, "rise_from_the_clean_face_eV": {"rev-vdW-DF2": -0.01, "r²SCAN+rVV10": 0.01, "optB88-vdW": -0.03, "RPBE": -0.02, "range": "0.04 eV, of values near zero (0.04 eV without RPBE)", "signs": "too near zero to tell"}, "entrance": "PET-MAD pressed the molecule through the layer onto the slab and lifted it off in several ways, and DFT relaxed only the highest point of the lowest one or two, with the height of its centre held and springs that keep its bonds from stretching far, which can raise it. A point whose layer then moved by over 0.8 Å is passed over, so the easiest way in may be lower. It lay 5.7 Å from the slab, and at -0.03 eV against the free molecule in rev-vdW-DF2. So no clear barrier over the gas was seen, but the potential may hide one further in.", "in_rev-vdW-DF2": {"bonded": "H to 1 Ru (×2)", "bonded_on_the_clean_face": "H to 1 Ru (×2)", "bonds_to_the_slab_Å": {"H1–Ru(s)": [1.71], "H2–Ru(s)": [1.71]}, "own_bonds_Å": {"H1–H2": 0.96}, "bader_charge_e": -0.1, "bader_charges_e": {"H1": -0.06, "H2": -0.04}, "work_function_eV": {"the_layer_alone": 3.85, "with_it": 3.79}, "wavenumbers_cm-1": "146 276 320 730 1782 2060", "to_the_nearest_spectators_Å": ["H1–H(l) 3.11", "H1–H(l) 4.80"], "structure_Å": "H1 0.00 0.00 1.63; H2 0.82 0.49 1.55; Ru(s) 0.31 0.15 -0.05; H(l) -1.69 -2.56 2.13; H(l) -4.17 2.36 1.84"}, "notes": ["Some of the clean face's values are from a cell of another width."], "doubts": ["Some of these results are doubtful; see the notes after them."], "notes_on_the_results": {"doubts": ["On PET-MAD 9 of 40 starts of H2* on the clean face broke up, so it may split as it lands. Its state is only the lowest that stayed whole."]}, "run_times": ["a search for a fragment's layers with the learned potential PET-MAD (244 atoms): 5,777 s on 16 vCPUs (AMD EPYC).", "anneals by molecular dynamics, and relaxations with a learned potential, and not DFT (136 atoms): 109 s on one shared H100.", "relaxations with a learned potential, and not DFT, 2 runs (136 to 138 atoms): 1 to 2 s each on one shared H100.", "rev-vdW-DF2 relaxation of a slab in our DFT code, 9 runs (136 to 138 atoms): 282 to 1,386 s each on 16 vCPUs (AMD EPYC, Intel Xeon).", "rev-vdW-DF2 single point on a slab in our DFT code, with a search for lower electronic states, 5 runs (136 to 138 atoms): 92 to 3,086 s each on 16 vCPUs (AMD EPYC, Intel Xeon).", "a search for a fragment's poses with the learned potential PET-MAD (102 atoms): 235 s on 16 vCPUs (AMD EPYC).", "a search for a fragment's poses among spectators with the learned potential PET-MAD (138 atoms): 727 s on 16 vCPUs (AMD EPYC).", "r²SCAN+rVV10 single point on a slab in our DFT code, with a search for lower electronic states, 3 runs (136 to 138 atoms): 489 to 1,254 s each on 16 vCPUs (AMD EPYC, Intel Xeon).", "optB88-vdW single point on a slab in our DFT code, with a search for lower electronic states, 3 runs (136 to 138 atoms): 116 to 146 s each on 16 vCPUs (AMD EPYC).", "RPBE single point on a slab in our DFT code, with a search for lower electronic states, 3 runs (136 to 138 atoms): 105 to 117 s each on 16 vCPUs (AMD EPYC).", "rev-vdW-DF2 force constants of an adsorbate by finite differences in our DFT code (138 atoms): 471 s on 16 vCPUs (Intel Xeon).", "rev-vdW-DF2 relaxation with a molecule's height held in our DFT code, with the learned potential PET-MAD choosing the steps, 2 runs (138 atoms): 159 to 310 s each on 16 vCPUs (AMD EPYC, Intel Xeon)."]}